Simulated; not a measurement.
{"formula": "Dy2O3", "space_group": "Ia-3", "property": "core-level shift in X-ray photoemission", "of": {"line": "Dy 3d", "reference": "dysprosium, in space group 194"}, "method": {"name": "r²SCAN without spin–orbit coupling, with a core electron taken out of one atom in a supercell of 40 atoms, and the valence electrons relaxed (ΔSCF). Our own script subtracts the reference crystal's result", "program": "VASP 6.6.1, with our DFT code and pydefect 0.10.1 for a charged supercell's images", "known_error": "We have set no line of Dy against a measurement, and it may miss by more than other elements' did. In our tests on 16 lines of oxides with a gap, 11 shifts were 0.4 to 1.5 eV above the measured ones, by 1.1 on average, and the others, which were Ti's and those of the narrow-gap Bi₂O₂Se, were up to 0.8 below them."}, "notes": ["The hole leaves the supercell charged. The screening part includes a correction of +0.65 eV for its periodic images, with the electrons' permittivity of 3.8 that our DFT code gives in r²SCAN.", "Counted from the valence band's top, as the known error's measurements of such crystals are too, a shift tells as much of that top as of the atom's charge. Counted from the Fermi level, as most spectra are, the line would lie higher by up to that top's real distance from the conduction band. The top is r²SCAN's, whose error differs between kinds of state, so a small shift between two crystals with unlike tops may be the functional's.", "The 4f electrons of Dy are held in the core, so the line is counted from a valence band's top that leaves out their levels, though those may be the real crystal's highest filled ones.", "The 4f shell of Dy is frozen as in the trivalent ion, so it neither screens a hole nor couples to it. A real line is a multiplet, and lies several eV away if the ion has another valence.", "The sites of Dy are numbered as the structure lists them, and a value without a site is the mean over its atoms.", "A positive shift is a higher binding energy than the reference's. The initial-state part is from the level's depth in the ground state, and the screening part is positive where the hole is screened less well than in the reference. Satellites, vibrations and surfaces are left out.", "The level's depth is from the crystal's own cell, and the screening part from two runs of the supercell with the same settings, with the hole and without. There the hole's atom is a species of its own, and the others may have softer PAW files.", "The reference was calculated at its structure as relaxed in r²SCAN.", "The remaining notes are on the crystal's structure and ground state.", "Dy is calculated as trivalent, with its 4f electrons held in the core, so their moment and levels are left out. Its PAW file is pslibrary's, regenerated with an added f projector that was set by agreement with VASP.", "The gap in r²SCAN is usually too narrow, but the 4f levels that are left out, above all Pr's and Tb's, can really lie inside a wide gap, and make the real one narrower still."], "caution": "The crystal's structure or ground state is in some doubt; see the notes after the results.", "values": {"binding_energy_shift_eV": -0.98, "initial_state_part_eV": -3.67, "screening_part_eV": 2.69, "binding_energy_shift_by_site_eV": {"Dy1": -0.88, "Dy2": -1.02}, "initial_state_part_by_site_eV": {"Dy1": -3.59, "Dy2": -3.7}, "screening_part_by_site_eV": {"Dy1": 2.71, "Dy2": 2.68}, "counted_from": "the valence band's top", "reference_counted_from": "the Fermi level"}, "structure": {"cell": {"a": 10.598}, "sites": [["Dy", "8a", 0, 0, 0], ["Dy", "24d", 0.2825, 0, 0.25], ["O", "48e", 0.0986, 0.141, 0.6295]], "relaxed_in": "r²SCAN", "starting_structure": "a calculated one from the Materials Project"}, "ground_state": {"method": "r²SCAN", "program": "our DFT code", "energy_above_hull_meV_per_atom": 0, "magnetic_order_without_4f_moments": "none"}, "notes_on_the_results": {"notes": ["Only the shift is given, since we have no measured line of the reference to set a scale.", "The remaining notes are on the crystal's structure and ground state.", "Only estimates put some other structures of this formula higher, so one may still be lower. They rest partly on a stored DFT result in VASP's r²SCAN+rVV10, shifted by a fit to the scale of our DFT code's r²SCAN, and partly on a structure that a learned potential relaxed, and DFT didn't."]}, "run_times": {"this_property": ["Our DFT code, r²SCAN DFPT permittivity and Born charges with their ground state (40 atoms, 3×3×3 k-mesh): 91 s on 16 vCPUs (AMD EPYC).", "pydefect, image-charge correction: 1 s on 4 vCPUs (Intel Xeon).", "Its runs, timed or not, include those on its reference."]}}